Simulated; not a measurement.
{"material": "amorphous SiO₂/largely crystalline HfO₂ with an oxide layer of 50% La and 50% Zr", "family": "dipole layers between amorphous silica and largely crystalline hafnia", "design": {"dopant": "Zr", "codopant": "La", "share": 50}, "added_cations_1e14_per_cm2": {"La": 3.63, "Zr": 3.63}, "method": "Learned potentials made this structure. NEP89 quenched the two films, and PET-MAD relaxed them, and then, with every mass set to 25 u, melted the middle of the stack at 5000 K, held it at 3200 K for 4.5 ps, cooled it to 1400 K in 9 ps and then to 100 K, and relaxed it. r²SCAN at 500 eV (PAW, Γ point, dipole correction) then relaxed it for up to 12 steps, towards 0.12 eV/Å. Atoms tagged 0 stayed where the potentials put them, and those tagged 2 moved as one body. The undoped stacks' and crystalline oxides' values were calculated beforehand in the DFT code, with the same PAW files. A threshold shift is the vacuum step of a blank, which is the same stack with a layer of HfO₂, less this stack's.", "check_against_measurements": "This method missed its check: for six elements, differences between mean shifts were 0.32 V off, where 0.25 was allowed and predicting no change gives 0.44. That supports a large change's direction, and not its size. The other quantities are unchecked. No measured shift was compared for Zr.", "limits": "There is no silicon channel, gate metal or fixed charge, and the layer was put at the interface by hand. The potentials have no explicit long-range electrostatics. PET-MAD's energies favour large dipoles more than r²SCAN's do, so it probably exaggerates differences between layers. The slab's free faces can set its gap. The melt's height is fixed by an assumed volume for each oxide, which the added thickness mostly repeats.", "note": "This is one small glass. Its step scatters from glass to glass by 0.6 to 1.2 V, depending on the layer, so only the mean of many is a prediction. A state's shares are as the DFT code divides it among the atoms, and another division would give other shares.", "zero_of_the_shifts": "The blank only adds HfO₂ to HfO₂, which should shift nothing, yet its vacuum step lies 0.26 ± 0.05 V from that of the stack with no layer, for an unknown cause. So the zero of these shifts is unsure by about that much, and those from the blank were mostly more negative than the measured ones.", "threshold_shift_of_all_cells_V": {"mean": -0.437, "standard_error": 0.067, "cells": 128, "mean_from_the_stack_with_no_layer": -0.173}, "r2SCAN": {"vacuum_step_hafnia_less_silica_eV": -1.95, "slab_gap_eV": 4.154, "highest_filled_state_shares": {"Si": 0.03, "O": 0.93, "Hf": 0.01, "Zr": 0.0, "La": 0.03}, "lowest_empty_state_shares": {"Si": 0.0, "O": 0.41, "Hf": 0.48, "Zr": 0.1, "La": 0.01}, "threshold_shift_V": 0.155, "largest_force_left_eV_per_angstrom": 0.157, "dopants": {"La": {"effective_coordination_number": 5.25, "oxygen_bond_angstrom": 2.437, "share_of_its_oxygens_on_Si": 0.39, "share_of_its_oxygens_on_Hf": 0.56}, "Zr": {"effective_coordination_number": 5.12, "oxygen_bond_angstrom": 2.07, "share_of_its_oxygens_on_Si": 0.05, "share_of_its_oxygens_on_Hf": 0.8}}, "Si_O_Si_bridges": 44, "oxygens_on_one_Si": 8, "O_O_bonds": 0}, "structure_from_the_learned_potentials": {"cell_angstrom": [10.5, 10.5, 29.0], "elements": "Si O O Si O O Si O O O O O O O O O O O Si Si O Si O O O O Si Si O O Si O O Si Si O Si O Si Si O O O O Si Si O O O O O O O Si Si O O O Si Si Si O O Si O O O Si O O O Si O O O O Hf O O O O Hf O O O O Hf O O O O O O Hf O Hf O O Hf O O O O Hf Hf Hf Hf Hf O Hf Hf Hf Hf O Hf Hf Hf O Hf O O O O Hf O Hf O O O O O O O O O O Hf O O Hf O Hf O O O O Zr O Zr O O O O O Zr La O Zr La O La O La O O O", "tags": "0010011010001101100100001001101110110010011110000110110111001001011101011112112111121122221212222122122211212111212211221112211122121222112221121111111111111111111111", "positions_angstrom": [[9.808, 4.388, 5.884], [6.827, 3.411, 7.678], [1.875, 7.201, 10.948], [0.954, 9.727, 6.331], [6.502, 7.398, 5.335], [4.837, 6.759, 9.882], [2.99, 4.47, 9.026], [2.878, 5.903, 8.24], [0.857, 0.754, 11.308], [0.759, 0.532, 5.346], [5.803, 4.938, 5.887], [9.678, 7.114, 7.339], [7.298, 7.938, 12.115], [8.143, 5.466, 14.902], [9.866, 4.404, 7.499], [3.138, 8.436, 9.018], [2.459, 4.345, 16.39], [4.779, 7.23, 7.172], [6.358, 0.833, 6.319], [2.334, 0.565, 12.014], [8.28, 4.0, 5.49], [10.03, 7.358, 5.776], [0.396, 3.266, 5.391], [7.738, 0.859, 7.218], [6.09, 4.469, 10.12], [0.888, 8.255, 5.65], [6.811, 3.658, 6.081], [10.274, 10.34, 10.522], [5.277, 10.06, 10.688], [4.859, 0.7, 7.035], [0.055, 4.289, 9.0], [2.72, 9.512, 11.484], [4.323, 3.048, 18.236], [3.263, 0.778, 7.47], [5.8, 3.357, 8.963], [3.431, 4.702, 10.581], [3.914, 7.117, 8.516], [10.159, 9.804, 7.353], [9.01, 4.194, 14.37], [6.037, 6.415, 6.53], [4.265, 3.652, 8.497], [0.892, 5.041, 11.966], [5.724, 1.917, 9.696], [1.582, 3.737, 8.821], [4.913, 5.36, 10.834], [0.844, 1.93, 6.196], [7.196, 6.24, 7.689], [6.655, 10.052, 5.338], [10.175, 5.834, 5.209], [3.584, 1.466, 11.448], [8.383, 7.711, 9.674], [2.39, 1.992, 6.759], [0.712, 9.243, 9.742], [4.554, 0.899, 10.221], [7.415, 8.677, 5.732], [0.693, 2.695, 12.932], [10.022, 3.458, 10.346], [3.368, 0.798, 9.07], [9.21, 0.554, 7.865], [8.287, 7.394, 8.107], [10.425, 3.71, 11.96], [6.299, 2.237, 5.475], [8.869, 8.301, 5.088], [2.107, 8.64, 10.25], [10.222, 1.77, 7.396], [9.051, 4.157, 12.746], [6.218, 2.749, 19.859], [8.624, 8.067, 11.269], [7.6, 8.695, 7.375], [9.271, 0.562, 9.471], [2.43, 9.941, 6.999], [0.531, 6.307, 11.053], [9.278, 0.504, 16.305], [3.419, 6.45, 14.861], [6.273, 5.516, 20.109], [6.187, 9.037, 23.901], [6.045, 4.158, 18.386], [2.351, 8.132, 16.767], [2.688, 9.04, 23.902], [9.709, 2.806, 20.156], [0.833, 10.37, 18.236], [0.863, 1.437, 19.733], [6.063, 0.801, 15.726], [4.433, 6.634, 21.898], [4.63, 8.31, 17.99], [6.002, 6.924, 15.875], [4.431, 2.636, 23.474], [9.685, 6.598, 23.859], [0.935, 9.359, 22.089], [2.685, 3.785, 23.912], [0.821, 5.595, 18.227], [6.182, 1.343, 23.845], [10.461, 4.379, 15.112], [2.685, 10.474, 22.369], [0.927, 1.388, 21.889], [6.187, 10.474, 22.372], [4.431, 1.384, 21.889], [2.437, 0.576, 13.617], [9.686, 10.478, 22.375], [9.687, 9.042, 23.907], [9.626, 5.508, 20.252], [4.436, 9.357, 22.083], [7.935, 1.387, 21.893], [4.437, 7.89, 23.479], [9.745, 4.134, 18.69], [7.98, 1.599, 19.834], [0.932, 2.636, 23.479], [2.629, 4.186, 18.401], [6.18, 3.785, 23.902], [0.914, 6.877, 19.823], [7.939, 6.921, 19.752], [7.631, 1.785, 16.358], [7.938, 7.89, 23.48], [4.592, 9.206, 14.37], [6.183, 5.225, 22.378], [2.684, 5.226, 22.385], [4.392, 6.876, 19.696], [8.41, 2.781, 14.864], [0.936, 7.892, 23.484], [9.683, 1.346, 23.85], [8.081, 5.598, 18.079], [2.571, 8.014, 19.57], [8.172, 2.922, 18.118], [9.685, 5.228, 22.386], [7.938, 6.636, 21.897], [2.76, 9.644, 18.158], [6.155, 8.025, 20.094], [6.274, 0.256, 20.333], [7.936, 4.11, 22.092], [7.939, 9.359, 22.087], [2.692, 5.506, 20.182], [2.685, 6.597, 23.855], [4.522, 0.256, 18.45], [2.681, 1.343, 23.84], [0.934, 4.112, 22.097], [6.188, 6.595, 23.85], [6.137, 9.529, 18.738], [9.601, 0.278, 20.181], [4.43, 4.108, 22.087], [7.933, 2.639, 23.479], [9.682, 3.787, 23.911], [4.208, 0.683, 14.944], [2.61, 0.226, 20.152], [0.931, 6.639, 21.901], [0.789, 2.913, 18.128], [9.783, 7.968, 19.424], [4.227, 7.92, 15.858], [3.855, 2.633, 14.625], [9.459, 9.588, 17.65], [9.591, 7.944, 16.362], [3.014, 0.278, 16.394], [7.62, 8.245, 18.011], [9.261, 9.557, 11.495], [4.431, 5.543, 18.207], [4.331, 1.711, 19.811], [1.406, 2.424, 15.056], [5.122, 5.732, 12.368], [7.907, 6.782, 16.377], [1.239, 6.257, 15.775], [6.311, 3.673, 16.477], [4.939, 4.624, 14.76], [9.822, 7.082, 11.772], [5.14, 8.312, 12.093], [0.104, 5.822, 9.561], [7.664, 0.339, 18.193], [2.528, 2.741, 19.939]]}, "structure_after_r2SCAN": {"cell_angstrom": [10.5, 10.5, 29.0], "elements": "Si O O Si O O Si O O O O O O O O O O O Si Si O Si O O O O Si Si O O Si O O Si Si O Si O Si Si O O O O Si Si O O O O O O O Si Si O O O Si Si Si O O Si O O O Si O O O Si O O O O Hf O O O O Hf O O O O Hf O O O O O O Hf O Hf O O Hf O O O O Hf Hf Hf Hf Hf O Hf Hf Hf Hf O Hf Hf Hf O Hf O O O O Hf O Hf O O O O O O O O O O Hf O O Hf O Hf O O O O Zr O Zr O O O O O Zr La O Zr La O La O La O O O", "tags": "0010011010001101100100001001101110110010011110000110110111001001011101011112112111121122221212222122122211212111212211221112211122121222112221121111111111111111111111", "positions_angstrom": [[9.808, 4.388, 5.884], [6.827, 3.411, 7.678], [1.877, 7.1, 10.945], [0.954, 9.727, 6.331], [6.502, 7.398, 5.335], [4.856, 6.788, 9.842], [2.98, 4.466, 9.015], [2.878, 5.903, 8.24], [0.881, 0.85, 10.876], [0.759, 0.532, 5.346], [5.803, 4.938, 5.887], [9.678, 7.114, 7.339], [7.34, 7.996, 12.156], [7.743, 5.942, 14.344], [9.866, 4.404, 7.499], [3.073, 8.4, 8.982], [1.792, 4.767, 15.725], [4.779, 7.23, 7.172], [6.358, 0.833, 6.319], [2.209, 0.541, 11.758], [8.28, 4.0, 5.49], [10.03, 7.358, 5.776], [0.396, 3.266, 5.391], [7.738, 0.859, 7.218], [6.09, 4.484, 10.11], [0.888, 8.255, 5.65], [6.811, 3.658, 6.081], [10.239, 10.302, 10.425], [5.287, 9.992, 10.526], [4.859, 0.7, 7.035], [0.032, 4.303, 8.959], [2.629, 9.482, 11.362], [3.638, 3.506, 17.55], [3.263, 0.778, 7.47], [5.801, 3.358, 8.962], [3.434, 4.712, 10.567], [3.914, 7.117, 8.516], [10.159, 9.804, 7.353], [8.363, 4.515, 13.872], [6.037, 6.415, 6.53], [4.265, 3.652, 8.497], [0.738, 4.873, 11.902], [5.726, 1.931, 9.717], [1.564, 3.741, 8.854], [4.912, 5.399, 10.77], [0.844, 1.93, 6.196], [7.196, 6.24, 7.689], [6.655, 10.052, 5.338], [10.175, 5.834, 5.209], [3.627, 1.349, 11.487], [8.408, 7.703, 9.692], [2.39, 1.992, 6.759], [0.604, 9.095, 9.712], [4.579, 0.868, 10.185], [7.415, 8.677, 5.732], [-0.195, 2.55, 12.744], [9.806, 3.444, 10.141], [3.362, 0.842, 9.069], [9.21, 0.554, 7.865], [8.287, 7.394, 8.107], [10.005, 3.738, 11.752], [6.299, 2.237, 5.475], [8.869, 8.301, 5.088], [2.024, 8.533, 10.198], [10.222, 1.77, 7.396], [8.712, 4.584, 12.287], [5.535, 3.198, 19.162], [8.658, 8.083, 11.287], [7.6, 8.695, 7.375], [9.156, 0.487, 9.451], [2.43, 9.941, 6.999], [0.513, 6.238, 11.057], [8.75, 1.136, 15.672], [2.612, 6.86, 14.167], [5.554, 5.978, 19.401], [5.48, 9.495, 23.171], [5.376, 4.605, 17.713], [1.584, 8.469, 16.18], [1.982, 9.498, 23.173], [9.028, 3.268, 19.401], [0.139, 10.818, 17.548], [0.171, 1.893, 19.025], [5.451, 1.124, 15.241], [3.727, 7.092, 21.168], [3.926, 8.73, 17.333], [5.316, 7.317, 15.104], [3.725, 3.094, 22.745], [8.978, 7.056, 23.13], [0.229, 9.817, 21.36], [1.979, 4.243, 23.182], [0.127, 6.018, 17.505], [5.476, 1.802, 23.116], [9.648, 4.454, 14.897], [1.979, 10.932, 21.639], [0.221, 1.846, 21.16], [5.481, 10.933, 21.643], [3.725, 1.842, 21.159], [1.872, 0.645, 13.297], [8.98, 10.936, 21.646], [8.98, 9.5, 23.177], [8.931, 5.949, 19.507], [3.73, 9.815, 21.354], [7.229, 1.846, 21.163], [3.73, 8.348, 22.749], [9.06, 4.58, 17.904], [7.304, 2.053, 19.114], [0.226, 3.094, 22.75], [1.942, 4.629, 17.718], [5.474, 4.243, 23.172], [0.216, 7.308, 19.09], [7.259, 7.382, 19.013], [6.955, 2.263, 15.679], [7.232, 8.349, 22.75], [4.048, 9.543, 13.954], [5.477, 5.683, 21.648], [1.977, 5.684, 21.655], [3.719, 7.319, 18.984], [7.44, 3.216, 14.053], [0.229, 8.35, 22.754], [8.977, 1.804, 23.12], [7.365, 6.065, 17.358], [1.884, 8.44, 18.948], [7.462, 3.385, 17.425], [8.979, 5.686, 21.656], [7.232, 7.094, 21.167], [2.047, 10.04, 17.538], [5.478, 8.487, 19.376], [5.599, 0.708, 19.605], [7.23, 4.568, 21.362], [7.233, 9.817, 21.357], [2.002, 5.94, 19.458], [1.979, 7.055, 23.126], [3.82, 0.663, 17.798], [1.975, 1.801, 23.11], [0.228, 4.57, 21.368], [5.482, 7.053, 23.12], [5.463, 9.988, 18.014], [8.912, 0.731, 19.486], [3.724, 4.566, 21.357], [7.227, 3.097, 22.749], [8.976, 4.245, 23.182], [3.592, 1.023, 14.467], [1.901, 0.669, 19.456], [0.225, 7.097, 21.172], [0.133, 3.317, 17.421], [9.104, 8.421, 18.691], [3.467, 8.214, 15.284], [3.048, 2.873, 14.136], [8.786, 10.064, 16.924], [8.897, 8.492, 15.623], [2.278, 0.702, 15.862], [6.941, 8.698, 17.299], [9.32, 9.571, 11.522], [3.754, 6.01, 17.453], [3.646, 2.155, 19.095], [0.586, 2.424, 14.836], [5.053, 5.853, 12.283], [7.218, 7.29, 15.645], [0.453, 6.606, 15.032], [5.617, 4.059, 15.832], [3.991, 4.872, 14.301], [9.881, 7.11, 11.824], [5.144, 8.383, 12.074], [0.074, 5.822, 9.558], [7.029, 0.776, 17.492], [1.84, 3.18, 19.246]]}, "run_times": ["melt and quench of 2 cells with the learned potential PET-MAD, 64 runs (166 atoms): 2,901 to 5,282 s each on 4 vCPUs (AMD EPYC, Intel Xeon).", "r²SCAN relaxation, 128 runs (166 atoms): 140 to 1,942 s each on 16 vCPUs (AMD EPYC, Intel Xeon).", "HSE06 single point, 4 runs (166 atoms): 425 to 568 s each on 16 vCPUs (AMD EPYC)."]}